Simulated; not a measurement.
{"formula": "AgInS2", "space_group": "I-42d", "property": "point defect", "of": {"defect": "Sr on Ag's site"}, "method": {"name": "HSE06 supercell at one k-point, with the atoms relaxed from where r²SCAN left them after a search in PBEsol, and corrected for its size, with r²SCAN's changes of energy in a larger supercell of 96 atoms", "program": "VASP 6.6.1, with our DFT code for the band gap and the permittivities, and pydefect 0.10.1 for the correction", "known_error": "Twenty donors' levels were 0.13 eV from measured ones on average, but the eight deeper than 0.1 eV were 0.3 off and the worst 1.2; those tests had no larger supercell and no relaxation in the hybrid."}, "notes": ["Charges from +1 to −1 were calculated, in a supercell of 48 atoms whose images lie 10.9 Å apart. There, at one mean-value k-point, away from Γ, VASP relaxed nine defect structures with PBEsol, and then, with r²SCAN, the best at each charge that the defect held. A relaxation stops, often at its first step in the second functional, once it is predicted to gain under 4 meV more in the first or 8 meV in the second, and that gain is counted. One that runs out of steps may have up to 50 meV left. The size correction (after Kumagai and Oba) uses a static permittivity of 9.5 to 10.1 by axis.", "Only the nearest neighbours are listed, so longer bonds may be left out.", "A shallow level's depth isn't the hybrid's own, since the model takes its mass and permittivity from the study in r²SCAN.", "The remaining notes are on the crystal's structure and ground state.", "r²SCAN puts Cu's and Ag's filled d levels too high, so such a compound's gap is typically 0.6 to 1.1 eV too narrow, and can close."], "caution": "Some of these results are doubtful; see the notes after them.", "values": {"host_band_gap_eV": 1.53, "stable_charges": [1, 0], "transition_levels": [{"charges": "+1/0", "above_valence_band_eV": 1.51, "below_conduction_band_eV": 0.02, "kind": "shallow donor"}]}, "structure": {"cell": {"a": 5.897, "c": 11.328}, "sites": [["Ag", "4a", 0, 0, 0], ["In", "4b", 0, 0, 0.5], ["S", "8d", 0.2618, 0.25, 0.125]], "relaxed_in": "r²SCAN", "starting_structure": "a measured one from the Crystallography Open Database"}, "ground_state": {"method": "r²SCAN", "program": "our DFT code", "energy_above_hull_meV_per_atom": 0, "magnetic_order": "none"}, "notes_on_the_results": {"notes": ["VASP then relaxed the perfect cell and three of the defect's structures in HSE06, on the same lattice. The perfect cell's atoms moved by up to 0.02 Å, which gained 0.03 eV, and the defect's structures were given the same moves beforehand. The valence-band top is the perfect cell's highest level, moved by r²SCAN's step from its k-point to the true top. The gap of 1.53 eV is HSE06's by our DFT code on r²SCAN's structure, plus the 0.06 eV by which relaxing widened it at the cell's k-point.", "With r²SCAN, VASP also relaxed the states that are stable or nearly so in a larger supercell, of 96 atoms whose images lie 13.7 Å apart, and corrected them likewise. That changed their energies by −0.03 eV at +1. HSE06 wasn't run in that cell, and its energies at those charges are given the same changes.", "As the Fermi level rises through the gap, the defect's charge goes from +1 to 0. (+1/0) is shallow: no deeper state of its electron was found, and a hydrogen-like model with a calculated band mass of 0.15 free-electron masses binds it by roughly 0.022 eV. No negative state was found to be stable in the gap.", "Counting from the valence-band top, the study from r²SCAN's energies, in HSE06's gap of 1.47 eV on r²SCAN's structure, has (+1/0) shallow, about 0.022 eV from the conduction-band bottom by a hydrogen-like model.", "At a charge of +1, it has 4 S at 2.83 Å, where Ag had 4 S at 2.57 Å.", "In HSE06 some of the charge is in a band at a charge of 0, so that state is left out.", "The defect's own relaxation in HSE06 gained 0.01 eV at +1 and 0.02 eV at −1.", "At a charge of −1 the extra electrons spread widely from each of the search's usual starting structures that settled in PBEsol, whose conduction band lies too low. So three distorted starting structures were relaxed again at a k-point where that band lies 0.55 eV higher. The lowest structure that kept those electrons localised was relaxed in r²SCAN at the usual k-point, and kept them there too.", "These further numbers aren't settled. A state at a charge of 0 isn't counted, since some of the charge is in a band. If it is counted, then by HSE06's own states, at +1, 0 and −1, (+1/0) lies 0.68 eV inside the conduction band. The energy of so spread an electron depends on the cell. At its one k-point, the perfect crystal's lowest empty level lies 0.94 eV above the conduction-band bottom, and the electron gains up to 0.11 eV by exchange with itself."]}, "run_times": {"this_property": ["Our DFT code, r²SCAN single point (8 atoms, 75 k-points): 8 s on 4 vCPUs (Intel Xeon).", "Our DFT code, HSE06 single point with band energies (8 atoms, 75 k-points, bands at 2 k-points): 42 s on 16 vCPUs (AMD EPYC).", "Our DFT code, r²SCAN single point with band energies (8 atoms, 5×5×5 k-mesh, bands at 4 k-points): 10 s on 4 vCPUs (AMD EPYC).", "Our DFT code, r²SCAN DFPT Γ-point phonons, permittivity and Born charges with their ground state (8 atoms, 147 k-points, further k-points of its own for the field's response): 46 s on 16 vCPUs (Intel Xeon).", "pydefect, finite-size charge corrections, 12 runs: 1 to 3 s each on 4 vCPUs, summing to 23 s.", "Its runs, timed or not, include those on the perfect crystal, and the semilocal search for the defect's structures."]}}